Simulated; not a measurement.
{"formula": "LaY2PuS4", "space_group": "P2/m", "property": "orbital make-up of the electronic states", "method": {"name": "r²SCAN, with Löwdin's projections of the states", "program": "our DFT code", "known_error": "In our tests on 61 crystals, our DFT code and VASP agreed within 0.05 eV on a centre and 1 point on a share nine times in ten, but another choice of orbitals often changes a share by 10 to 60% of itself, and typically moves a centre by 0.1 eV, or by 0.3 for an early metal's d and 0.7 for a metal's p."}, "notes": ["Our DFT code projects the states on free atoms' orbitals, made orthogonal by Löwdin's method, and our own script averages over energy, so counts and shares are approximate.", "A shell's centre is the mean energy of the middle 80% of its filled states, over all its element's atoms, and its marks are the means around their 10% and 90% points. Its count includes its share of the bonds, so a formally empty shell has one too.", "Energies are from the Fermi level, and states are counted down to −12 eV, or −17 for La 5d, Y 4d, Pu 6d and S 3p. A shell may have gaps between its marks, so its centre is a mean and needn't be a level. Weight in a distant band can pull a mark far out, and the centre too.", "In reality the 5f states of Pu are much changed by spin–orbit coupling and by correlation, which are left out, so their figures are only a rough guide.", "Densities of states are of both spins, and are converged to about 5%, except beside narrow peaks and in dips. Those at the Fermi level are averaged over about 0.1 eV, so beside a steep edge they take in its tail.", "The rest of the states lies in shells that aren't named, such as most elements' outer s, or in no orbital, as between the atoms. Most metals' empty p shells aren't projected on, so their neighbours' counts and shares take in part of that weight.", "The d shells of La, Y and Pu are wide enough to take in part of the neighbours' states, so their weight in the filled states and at the Fermi level can be too high.", "The f shell of La is empty in the free atom, so its count is mixed in from other states, and its weight in the filled states and at the Fermi level depends much on the projection.", "The remaining notes are on the crystal's structure and ground state.", "A partly filled 5f shell has several states in r²SCAN, and a calculation can end in one that is up to 0.1 eV per atom above the lowest, with another gap and another ranking of the magnetic orders. In our tests, r²SCAN's volumes for metals with moments on plutonium ran from 6% too small to 10% too large.", "The ground state's moments on plutonium are the spins alone, without the orbital moments that spin–orbit coupling brings. The real moments on plutonium, and their order, may be quite different, and in many such metals they vanish.", "DFT can miss strong correlation in the 5f bands of plutonium, so the real states at the Fermi level may be quite different.", "r²SCAN can give a metal moments that are too large, or that the real one lacks, and can choose the wrong order."], "structure": {"cell": {"a": 6.89, "b": 3.975, "c": 6.983, "beta": 109.2}, "sites": [["La", "1a", 0, 0, 0], ["Y", "1f", 0, 0.5, 0.5], ["Y", "1g", 0.5, 0, 0.5], ["Pu", "1e", 0.5, 0.5, 0], ["S", "2m", 0.2504, 0, 0.7368], ["S", "2n", 0.2605, 0.5, 0.2671]], "relaxed_in": "r²SCAN", "starting_structure": "a calculated one from the Alexandria database"}, "values": {"filled_shells": {"La 5d": {"electrons_per_atom": 2.2, "centre_eV": null, "lower_mark_eV": null, "upper_mark_eV": -0.4}, "La 4f": {"electrons_per_atom": 0.2, "centre_eV": -2.56, "lower_mark_eV": -5.5, "upper_mark_eV": -0.1}, "Y 4d": {"electrons_per_atom": 2.0, "centre_eV": null, "lower_mark_eV": null, "upper_mark_eV": -0.5}, "Pu 6d": {"electrons_per_atom": 2.1, "centre_eV": null, "lower_mark_eV": null, "upper_mark_eV": -0.5}, "Pu 5f": {"electrons_per_atom": 5.6, "centre_eV": -0.89, "lower_mark_eV": -1.8, "upper_mark_eV": -0.3}, "S 3p": {"electrons_per_atom": 4.5, "centre_eV": -5.11, "lower_mark_eV": -6.2, "upper_mark_eV": -4.3}}, "states_at_the_fermi_level_per_eV_per_atom": 0.58, "mean_states_per_eV_per_atom_in_ranges_from_the_fermi_level": {"−1.5 to 0 eV": 0.7, "−0.3 to 0 eV": 0.48, "0 to 0.3 eV": 0.68, "0 to 1.5 eV": 0.71}, "shares_at_the_fermi_level_percent": {"Pu 5f": 38, "Y 4d": 24, "La 5d": 13, "Pu 6d": 10, "S 3p": 6, "La 4f": 4, "the rest": 4}, "states_at_the_fermi_level_per_eV_per_atom_of_its_element": {"La 5d": 0.61, "La 4f": 0.2, "Y 4d": 0.56, "Pu 6d": 0.48, "Pu 5f": 1.75, "S 3p": 0.074}}, "ground_state": {"method": "r²SCAN", "program": "our DFT code", "energy_above_hull_meV_per_atom": 5, "magnetic_order": "antiferromagnetic"}, "notes_on_the_results": {"notes": ["Part of La 5d lies far down, among the s bands, which pull its lower mark down to −10.5 eV, and can pull its centre too, which comes out at −3.65 eV, so neither is given as a value.", "Part of Y 4d lies far down, among the s bands, which pull its lower mark down to −11.0 eV, and can pull its centre too, which comes out at −4.13 eV, so neither is given as a value.", "Part of Pu 6d lies far down, among the s bands, which pull its lower mark down to −13.8 eV, and can pull its centre too, which comes out at −4.85 eV, so neither is given as a value.", "Within 1.5 eV of the Fermi level the density of states, per eV and atom and averaged over about 0.1 eV, is highest (1.02) at −0.55 eV. It stays above half of that from −1.48 to −0.38 eV. Within 1.5 eV of the Fermi level it is lowest (0.38) at −0.30 eV."]}, "run_times": {"this_property": ["Our DFT code, r²SCAN single point with density of states (16 atoms, 180 k-points, 816-point k-mesh for the density of states, spin-polarised): 2.4 min on 16 vCPUs (Intel Xeon)."]}}